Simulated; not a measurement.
{"formula": "Mg2HgCdS4", "space_group": "I-42m", "property": "point defect", "of": {"defect": "Cd on Hg's site"}, "method": {"name": "HSE06 supercell at one k-point, with the atoms held where r²SCAN left them after a search in PBEsol, and corrected for its size", "program": "VASP 6.6.1, with our DFT code for the band gap and the permittivities, and pydefect 0.10.1 for the correction"}, "notes": ["Charges from +2 to −2 were calculated, in a supercell of 48 atoms whose images lie 10.8 Å apart. There, at one mean-value k-point, away from Γ, VASP relaxed 16 defect structures with PBEsol, and then, with r²SCAN, the best at each charge that the defect held. A relaxation stops, often at its first step in the second functional, once it is predicted to gain under 4 meV more in the first or 8 meV in the second, and that gain is counted. One that runs out of steps may have up to 50 meV left. The size correction (after Kumagai and Oba) uses a static permittivity of 8.8 to 9.6 by axis.", "An electron that might trap itself beside it wasn't sought. Only the nearest neighbours are listed, so longer bonds may be left out.", "The remaining notes are on the crystal's structure and ground state.", "The gap in r²SCAN is typically 20 to 30% too narrow, by our tests."], "caution": "Some of these results are doubtful; see the notes after them.", "values": {"host_band_gap_eV": 2.58, "stable_charges": [0], "transition_levels": []}, "structure": {"cell": {"a": 5.799, "c": 11.475}, "sites": [["Mg", "4d", 0, 0.5, 0.25], ["Hg", "2a", 0, 0, 0], ["Cd", "2b", 0, 0, 0.5], ["S", "8i", 0.2479, 0.2479, 0.3673]], "relaxed_in": "r²SCAN", "starting_structure": "a calculated one from the Alexandria database"}, "ground_state": {"method": "r²SCAN", "program": "our DFT code", "energy_above_hull_meV_per_atom": 27, "magnetic_order": "none"}, "notes_on_the_results": {"notes": ["VASP then ran HSE06 on two of the defect's structures and on the perfect cell, with the atoms held. Those are the states that were stable in r²SCAN or might become so, and the hybrid hasn't tested any other charge. The valence-band top is the perfect cell's highest level, moved by r²SCAN's step from its k-point to the true top, and the gap of 2.6 eV is HSE06's by our DFT code. These values leave out spin–orbit coupling, which hardly changes the ground state's gap.", "The defect is neutral at every Fermi level, with no level found in the gap. No positive state was found to be stable in the gap (though the crossing (+2/0) lies only 0.09 eV inside the valence band). No negative state was found to be stable in the gap.", "Counting from the valence-band top, the study from r²SCAN's energies, in the same gap, has no level in the gap.", "At a charge of 0, it has 4 S at 2.55 Å, where Hg had 4 S at 2.57 Å.", "HSE06 often makes so wide a gap too narrow, by a few tenths of an eV or, in the widest, by over 2 eV, so levels may lie further from one edge or both than is given, and one just inside the true gap may be missed."], "on_the_method": {"known_error": "This sort of defect wasn't checked systematically, but donors' levels deeper than 0.1 eV were 0.3 eV from measured ones on average, and anion vacancies' 0.5 eV."}}, "run_times": {"this_property": ["Our DFT code, r²SCAN single point (8 atoms, 75 k-points): 7 s on 4 vCPUs (AMD EPYC).", "Our DFT code, HSE06 single point with band energies (8 atoms, 75 k-points, bands at 1 k-point): 42 s on 16 vCPUs (AMD EPYC).", "Our DFT code, r²SCAN single point with band energies (8 atoms, 5×5×5 k-mesh, bands at 4 k-points): 7 s on 4 vCPUs (AMD EPYC).", "Our DFT code, r²SCAN DFPT Γ-point phonons, permittivity and Born charges with their ground state (8 atoms, 75 k-points, further k-points of its own for the field's response): 22 s on 16 vCPUs (AMD EPYC).", "pydefect, finite-size charge corrections, 18 runs: 2 to 5 s each on 4 vCPUs (AMD EPYC), summing to 68 s.", "Its runs, timed or not, include those on the perfect crystal, and the semilocal search for the defect's structures."]}}